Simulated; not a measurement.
{"formula": "CaNi2GeN", "space_group": "Cmcm", "property": "Bader charges", "method": {"name": "r²SCAN, with Bader's analysis of the density", "program": "our DFT code", "known_error": "In our tests on over 100 crystals, our DFT code's and VASP's mean charges of an element differed by 0.01 e in the median, and by about 0.3 e at most, in perchlorates, where our DFT code's match a calculation with all the electrons."}, "notes": ["A Bader charge is not an oxidation state: in a salt it's usually smaller, and in an alloy it also counts how the atoms share the space.", "Our own script averages the atoms' charges, and gives any maximum of the density on a bond between two like atoms of a non-metal or metalloid to those atoms.", "Electrons between the atoms, as in an electride, count as an atom's unless the density has a maximum there."], "caution": "The crystal's structure or ground state is in some doubt; see the notes after the results.", "values": {"mean_charges_e": {"Ca": 1.44, "Ni": 0.06, "Ge": -0.18, "N": -1.39}, "mean_basin_volumes_Å3": {"Ca": 11.9, "Ni": 12.9, "Ge": 17.1, "N": 13.1}}, "structure": {"cell": {"a": 3.624, "b": 11.127, "c": 6.739}, "sites": [["Ca", "4c", 0, 0.4619, 0.25], ["Ni", "8f", 0, 0.1583, 0.0553], ["Ge", "4c", 0, 0.7341, 0.25], ["N", "4a", 0, 0, 0]], "relaxed_in": "r²SCAN", "starting_structure": "a calculated one from the Alexandria database"}, "ground_state": {"method": "r²SCAN", "program": "our DFT code", "energy_above_hull_meV_per_atom": 71, "magnetic_order": "ferromagnetic", "kind_of_order_is_decided_in_this_method": false}, "notes_on_the_results": {"notes": ["The remaining notes are on the crystal's structure and ground state.", "The magnetic order is undecided, since the lowest states are too close to rank with confidence. DFT often gives a metal weak moments that the real one lacks, so this one's may not be real."]}, "run_times": {"this_property": ["Our DFT code, r²SCAN single point with Bader charges (10 atoms, 800 k-points, spin-polarised): 49 s on 16 vCPUs (AMD EPYC)."]}}